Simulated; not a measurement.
{"formula": "Ba3Sr2Ti5O15", "space_group": "C2/m", "property": "the gap, split-off energies, and Rashba and valley splittings of an insulator", "method": {"name": "a study of the band edges with spin–orbit coupling, starting from the crystal as relaxed in r²SCAN", "program": "dft", "settings": {"functional": "r2SCAN"}, "run_in": "r²SCAN with spin–orbit coupling", "as_run": ["The DFT code calculated the crystal again in r²SCAN with spin–orbit coupling, self-consistently and with no atom moved."], "in_general": "The DFT code finds the band edges self-consistently with spin–orbit coupling, on the ground state's structure. A Rashba or other linear coefficient is half the slope at which the spins' branches part, from where time reversal joins them. In r²SCAN, split-off energies lie typically 5% under the measurements in Carrier and Wei (arXiv:cond-mat/0403409). One giant Rashba splitting matches Sakano's photoemission (arXiv:1205.3005). The gaps are too narrow. The DFT code gives the levels and spins. Our own scripts take their differences and slopes, and take the crystal field out of a split-off energy by Hopfield's model.", "caveats": ["The real crystal has Ba and Sr at random. This is an ordered model of it, in a supercell of five formula units, which isn't cubic."]}, "notes": ["The DFT code calculated the crystal again in r²SCAN with spin–orbit coupling, self-consistently and with no atom moved.", "The crystal has an inversion, which with time reversal keeps every level twofold, so no band's spins are split."], "values": {"band_gap_with_spin–orbit_coupling_in_r²SCAN_in_eV": 2.18, "split-off_energy_of_the_valence_edge_in_r²SCAN_in_eV": null, "spin_splitting_at_the_valence_edge_in_r²SCAN_in_meV": 0, "linear_coefficient_of_the_valence_edge's_spin_splitting_in_r²SCAN_in_eV_Å": 0, "share_of_Rashba's_pattern_in_the_valence_edge's_spins_in_r²SCAN_in_%": 0, "share_of_the_valence_edge's_spins_on_one_axis_in_r²SCAN_in_%": null, "overall_share_of_the_valence_edge's_spins_on_one_axis_in_r²SCAN_in_%": null, "split-off_energy_of_the_conduction_edge_in_r²SCAN_in_eV": null, "spin_splitting_at_the_conduction_edge_in_r²SCAN_in_meV": 0, "linear_coefficient_of_the_conduction_edge's_spin_splitting_in_r²SCAN_in_eV_Å": 0, "share_of_Rashba's_pattern_in_the_conduction_edge's_spins_in_r²SCAN_in_%": 0, "share_of_the_conduction_edge's_spins_on_one_axis_in_r²SCAN_in_%": null, "overall_share_of_the_conduction_edge's_spins_on_one_axis_in_r²SCAN_in_%": null, "valley_splitting_of_the_valence_edge_in_r²SCAN_in_meV": 0}, "structure": {"cell": {"a": 16.79, "b": 5.602, "c": 6.861, "beta": 105.8}, "sites": [["Ba", "2a", 0, 0, 0], ["Ba", "4i", 0.4002, 0, 0.6016], ["Sr", "4i", 0.1997, 0, 0.8006], ["Ti", "2c", 0, 0, 0.5], ["Ti", "4i", 0.2011, 0, 0.2999], ["Ti", "4i", 0.3978, 0, 0.0995], ["O", "2b", 0, 0.5, 0], ["O", "4f", 0.25, 0.25, 0.5], ["O", "4i", 0.1006, 0, 0.3996], ["O", "4i", 0.2994, 0, 0.1989], ["O", "8j", 0.0523, 0.2475, 0.7002], ["O", "8j", 0.1533, 0.2504, 0.0971]], "relaxed_in": "r²SCAN", "starting_structure": "a guess, made by putting Sr on some of the Ba sites of a supercell of BaTiO3"}, "notes_on_the_results": {"notes": ["Band gap with the coupling: 2.18 eV, indirect, from the zone-boundary point k = (1, 0, −0.5) to Γ, against 2.20 eV without it. Here k is in the reciprocal axes of the conventional cell.", "Without the coupling, the valence edge at the zone-boundary point k = (1, 0, −0.5) has three levels within 6.1 meV. With it, the second pair of levels there lies 3.5 meV lower than the first, and the third 20 meV lower. The closest fit to one threefold level has a split-off energy of 18 meV. That doesn't count as a value, since unrelated levels can fit so small an energy by chance.", "Without the coupling, the conduction edge at Γ has three levels within 3.3 meV. With it, the second pair of levels there lies 2.1 meV higher than the first, and the third 32 meV higher. The closest fit to one threefold level has a split-off energy of 31 meV, with the reverse of the coupling's sign in p orbitals. That doesn't count as a value, since unrelated levels can fit so small an energy by chance."]}, "run_times": {"this_calculation": ["r²SCAN+SOC single point with band energies (25 atoms, 36 k-points, with a search for the band edges over many further k-points): 28 s on 16 vCPUs (AMD EPYC)."]}}